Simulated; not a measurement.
{"series": "O atoms through openings in monolayer 1H-WSe₂", "what_changes": "the opening", "about": "These values are gathered from the members' own records, and the series may have further members that aren't given here. A pair of members is compared in the methods that have both. The methods disagree on it if two put it in opposite orders, each by more than any stated margin, and it's otherwise too close to tell if one is within that margin. Signs are counted likewise. A percentage is null where the mean size is within the margin. Agreement between methods doesn't show that they're right.", "quantities": [{"quantity": "the barrier for one neutral atom to pass through, from where it lands on the upper face (0 where it falls into the opening; a low one can hide a deep trap, as it leaves out the energy to get away), in eV", "methods_and_checks": ["Plane-wave PAW DFT in VASP 6.6.1, on a neutral, free-standing sheet. r²SCAN+rVV10 (in TaS₂ and NbS₂, rev-vdW-DF2) relaxed the minima and paths, which the learned potential PET-MAD-S 1.6 proposed, and the other functionals are single points at its structures. Energies are static, with no zero-point terms. This kind missed its only measured barrier: r²SCAN+rVV10 gives 4.2 eV for H through flat graphene, four times the 1.0 eV that one lab infers for it (Sun et al., arXiv:1912.09220), perhaps of another process. H's binding to graphene is within 3% of a value inferred from its lifetime on graphite, and Si's bond in graphene's vacancy within 4% of its imaged length. Six of seven observed sites or moments are right. The exception is H on h-BN, which is seen on B in a thin film, and here rests unbonded. Nothing is checked for the chalcogenides, or for a barrier at a defect. The search can miss a lower path or minimum. Two random cases that were searched again, harder and from another seed, gave the same within 1 meV, which is too few to say how often. The cell's size is still untested for atoms. The other functionals are at the main one's lattice constant, so part of their spread is strain. In graphene and h-BN, RPBE gains about 0.8 eV for each Å by which the sheet's bonds lengthen in all, which can be most of a low barrier, and rev-vdW-DF2 a third of that. "], "members": [{"member": "no defect", "note": "A trap lies on the path, out of which the atom has to climb about 2.4 eV in r²SCAN+rVV10, more than the barrier from above. The highest hop stays outside the sheet, on one face, so the crossing itself is easier than the barrier. 1 of the proposed minima didn't relax in DFT, and could be lower.", "r²SCAN+rVV10": 1.62, "HSE06+D3(BJ)": 1.76, "rev-vdW-DF2": 1.46, "RPBE+D3(0)": 1.56}, {"member": "one Se vacancy in the upper face", "note": "The highest hop stays outside the sheet, on one face, so the crossing itself is easier than the barrier. 1 of the proposed minima didn't relax in DFT, and could be lower.", "r²SCAN+rVV10": 6.52, "HSE06+D3(BJ)": 6.63, "rev-vdW-DF2": 6.2, "RPBE+D3(0)": 5.96}, {"member": "two Se vacancies, one in each face and as close as they can be", "note": "In r²SCAN+rVV10 the top lies 5.5 eV under the free atom, so the barrier and any rate are only those of moving between two bound sites, and not of getting free. In r²SCAN+rVV10 the cell's moment is 0 μB at the upper landing and 2 at the top, so the barrier assumes that the spin changes freely on the way. In r²SCAN+rVV10 the opening holds the atom 4.7 eV more tightly than the perfect sheet's face does, so getting away costs more than passing.", "r²SCAN+rVV10": 1.57, "HSE06+D3(BJ)": 1.48, "rev-vdW-DF2": 1.74, "RPBE+D3(0)": 1.78}], "agreement": {"margin": 0.1, "all methods": {"on_each_member's_sign": {"agree": 3, "disagree": 0}, "on_each_pair's_order": {"agree": 2, "disagree": 1}}, "HSE06+D3(BJ) against r²SCAN+rVV10": {"on_each_member's_sign": {"agree": 3, "disagree": 0}, "on_each_pair's_order": {"agree": 2, "disagree": 0, "too_close_to_tell": 1}, "mean_difference": 0.0533, "mean_absolute_difference_as_percent_of_the_mean_size": 3.5, "mean_absolute_difference_in_changes_between_members_as_percent_of_their_mean_size": 4.6}, "rev-vdW-DF2 against r²SCAN+rVV10": {"on_each_member's_sign": {"agree": 3, "disagree": 0}, "on_each_pair's_order": {"agree": 2, "disagree": 0, "too_close_to_tell": 1}, "mean_difference": -0.103, "mean_absolute_difference_as_percent_of_the_mean_size": 6.7, "mean_absolute_difference_in_changes_between_members_as_percent_of_their_mean_size": 9.9}, "RPBE+D3(0) against r²SCAN+rVV10": {"on_each_member's_sign": {"agree": 3, "disagree": 0}, "on_each_pair's_order": {"agree": 2, "disagree": 0, "too_close_to_tell": 1}, "mean_difference": -0.137, "mean_absolute_difference_as_percent_of_the_mean_size": 8.5, "mean_absolute_difference_in_changes_between_members_as_percent_of_their_mean_size": 15.6}}}, {"quantity": "the atom's binding energy in the deepest minimum that was found at the opening with the sheet's atoms in their places, from the free atom (positive where it binds), in eV", "methods_and_checks": ["Plane-wave PAW DFT in VASP 6.6.1, on a neutral, free-standing sheet. r²SCAN+rVV10 (in TaS₂ and NbS₂, rev-vdW-DF2) relaxed the minima and paths, which the learned potential PET-MAD-S 1.6 proposed, and the other functionals are single points at its structures. Energies are static, with no zero-point terms. This kind missed its only measured barrier: r²SCAN+rVV10 gives 4.2 eV for H through flat graphene, four times the 1.0 eV that one lab infers for it (Sun et al., arXiv:1912.09220), perhaps of another process. H's binding to graphene is within 3% of a value inferred from its lifetime on graphite, and Si's bond in graphene's vacancy within 4% of its imaged length. Six of seven observed sites or moments are right. The exception is H on h-BN, which is seen on B in a thin film, and here rests unbonded. Nothing is checked for the chalcogenides, or for a barrier at a defect. The search can miss a lower path or minimum. Two random cases that were searched again, harder and from another seed, gave the same within 1 meV, which is too few to say how often. The cell's size is still untested for atoms. The other functionals are at the main one's lattice constant, so part of their spread is strain. In graphene and h-BN, RPBE gains about 0.8 eV for each Å by which the sheet's bonds lengthen in all, which can be most of a low barrier, and rev-vdW-DF2 a third of that. "], "members": [{"member": "no defect", "note": "1 of the proposed minima didn't relax in DFT, and could be lower.", "r²SCAN+rVV10": 3.08, "HSE06+D3(BJ)": 2.68, "rev-vdW-DF2": 3.51, "RPBE+D3(0)": 2.65}, {"member": "one Se vacancy in the upper face", "note": "1 of the proposed minima didn't relax in DFT, and could be lower.", "r²SCAN+rVV10": 7.4, "HSE06+D3(BJ)": 7.14, "rev-vdW-DF2": 7.58, "RPBE+D3(0)": 7.0}, {"member": "two Se vacancies, one in each face and as close as they can be", "r²SCAN+rVV10": 7.06, "HSE06+D3(BJ)": 6.84, "rev-vdW-DF2": 7.25, "RPBE+D3(0)": 6.66}], "agreement": {"margin": 0.1, "all methods": {"on_each_member's_sign": {"agree": 3, "disagree": 0}, "on_each_pair's_order": {"agree": 3, "disagree": 0}}, "HSE06+D3(BJ) against r²SCAN+rVV10": {"on_each_member's_sign": {"agree": 3, "disagree": 0}, "on_each_pair's_order": {"agree": 3, "disagree": 0}, "mean_difference": -0.293, "mean_absolute_difference_as_percent_of_the_mean_size": 5.0, "mean_absolute_difference_in_changes_between_members_as_percent_of_their_mean_size": 4.2}, "rev-vdW-DF2 against r²SCAN+rVV10": {"on_each_member's_sign": {"agree": 3, "disagree": 0}, "on_each_pair's_order": {"agree": 3, "disagree": 0}, "mean_difference": 0.267, "mean_absolute_difference_as_percent_of_the_mean_size": 4.6, "mean_absolute_difference_in_changes_between_members_as_percent_of_their_mean_size": 5.8}, "RPBE+D3(0) against r²SCAN+rVV10": {"on_each_member's_sign": {"agree": 3, "disagree": 0}, "on_each_pair's_order": {"agree": 3, "disagree": 0}, "mean_difference": -0.41, "mean_absolute_difference_as_percent_of_the_mean_size": 7.0, "mean_absolute_difference_in_changes_between_members_as_percent_of_their_mean_size": 0.7}}}]}